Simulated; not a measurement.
{"formula": "Rb4Ag2BiAs", "space_group": "Amm2", "property": "spin–orbit splittings at the band edges", "method": {"name": "r²SCAN with spin–orbit coupling", "program": "dft", "known_error": "In our tests on 11 semiconductors with no atom heavier than tellurium, r²SCAN's split-off energies were typically 5% under the measured ones (in Carrier and Wei, arXiv:cond-mat/0403409), while its gaps are usually too narrow, and its spin splittings have had only one test against measurement (Sakano et al., arXiv:1205.3005)."}, "notes": ["The bands, and so the gap, were made self-consistent with spin–orbit coupling, with no atom moved.", "Coordinates of k are in the reciprocal axes of the conventional cell.", "The remaining notes are on the crystal's structure and ground state.", "The gap in r²SCAN+rVV10 is typically 20 to 30% too narrow, by our tests.", "With spin–orbit coupling a gap in r²SCAN+rVV10 is usually too narrow, so it needn't be nearer the real one than the gap without."], "values": {"r²SCAN_gap_without_the_coupling_eV": 1.34, "r²SCAN_gap_with_the_coupling_eV": 1.2, "valence_top_at": "near k = (0.5, 0.25, 0.33)", "conduction_bottom_at": "near k = (0, 0.02, 0)", "valence_spin_splitting_meV": 130, "valence_spin_splitting_coefficient_α_eV_Å": 0.81, "conduction_spin_splitting_meV": 8, "conduction_spin_splitting_coefficient_α_eV_Å": 0.35}, "structure": {"cell": {"a": 6.39, "b": 10.737, "c": 8.242}, "sites": [["Rb", "4d", 0, 0.1637, 0], ["Rb", "4e", 0.5, 0.1773, 0.2958], ["Ag", "4c", 0.2684, 0, 0.6716], ["Bi", "2a", 0, 0, 0.4085], ["As", "2b", 0.5, 0, 0.9218]], "relaxed_in": "r²SCAN+rVV10", "starting_structure": "a calculated one from the Open Quantum Materials Database"}, "ground_state": {"method": "r²SCAN+rVV10", "program": "dft", "energy_above_hull_meV_per_atom": 7, "magnetic_order": "none"}, "notes_on_the_results": {"notes": ["Without the coupling, neither edge is a threefold level that lies clear of the other bands, so no split-off energy is given.", "Spins at the valence edge: the band's two branches lie 129 meV apart. The edge lies 0.194 Å⁻¹ from the zone-boundary point k = (0.5, 0.5, 0.5), where time reversal makes them meet, and 71 meV higher than the band there. Near that point they part by 2αk, with a linear coefficient α of 0.81 eV Å roughly along [0 0 1], 0.26 along [1 0 0], and next to nothing at right angles to both. The edge's offset is partly in a direction with less splitting, and parts the levels only as 0.138 Å⁻¹ would at the largest α. The spins keep mostly to one axis, along [1 0 0]. Their component along it makes up 100% of their squared length, with each direction of k weighted by its splitting squared. But the spin–orbit field that splits the branches keeps less to one axis than the spins do, since they follow it more fully along some axes than along others. The field's share, which is the largest α² over the sum of α² along α's three principal axes, is 91%, and counts as the overall share. Rashba's pattern makes up 46% of the spins' squared length, with the same weights.", "Spins at the conduction edge: the band's two branches lie 8.4 meV apart. The edge lies 0.012 Å⁻¹ from Γ, where time reversal makes them meet, and 2.2 meV lower than the band there. Near Γ they part by 2αk, with a linear coefficient α of 0.35 eV Å across [0 0 1] and next to nothing along it. The spins circle round the point at right angles to k, in Rashba's pattern. Their component along any one axis makes up at most 56% of their squared length, with each direction of k weighted by its splitting squared. Rashba's pattern makes up 100% of the spins' squared length, with the same weights."]}, "run_times": {"this_property": ["r²SCAN single point, 2 runs (8 atoms): 14 s (36 k-points) and 26 s (144 k-points) on 4 vCPUs (Intel Xeon).", "r²SCAN single point with band energies, 2 runs (8 atoms, 36 k-points): 17 s (bands at 11 k-points) and 32 s (bands at 55 k-points) on 4 vCPUs (Intel Xeon).", "r²SCAN+SOC single point with band energies (8 atoms, 36 k-points, with a search for the band edges over many further k-points): 44 s on 16 vCPUs (Intel Xeon).", "Together these used 18 vCPU-minutes."]}}